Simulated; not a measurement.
{"formula": "Ba3La2(CO3)5F2", "space_group": "C2/m", "property": "band gap", "method": {"name": "HSE06, without phonons or spin–orbit coupling, but for the values that name the coupling", "program": "dft"}, "notes": ["Coordinates of k are in the reciprocal axes of the conventional cell."], "structure": {"cell": {"a": 21.49, "b": 5.106, "c": 13.275, "beta": 94.81}, "sites": [["Ba", "2a", 0, 0, 0], ["Ba", "2d", 0, 0.5, 0.5], ["Ba", "4i", 0.1862, 0, 0.5954], ["Ba", "4i", 0.3075, 0, 0.8995], ["La", "4i", 0.1001, 0, 0.3155], ["La", "4i", 0.3948, 0, 0.2121], ["C", "4i", 0.0414, 0, 0.6996], ["C", "4i", 0.1503, 0, 0.9612], ["C", "4i", 0.254, 0, 0.2244], ["C", "4i", 0.3391, 0, 0.5969], ["C", "4i", 0.4516, 0, 0.8545], ["O", "4i", 0.0993, 0, 0.7336], ["O", "4i", 0.1943, 0, 0.2194], ["O", "4i", 0.2058, 0, 0.0036], ["O", "4i", 0.3974, 0, 0.6305], ["O", "4i", 0.4905, 0, 0.1131], ["O", "8j", 0.0125, 0.2182, 0.6858], ["O", "8j", 0.0779, 0.2817, 0.1584], ["O", "8j", 0.1211, 0.2178, 0.9426], ["O", "8j", 0.1895, 0.2808, 0.4167], ["O", "8j", 0.2153, 0.2832, 0.7754], ["F", "4i", 0.073, 0, 0.4861], ["F", "4i", 0.3747, 0, 0.388]], "relaxed_in": "r²SCAN", "starting_structure": "a measured one from the Crystallography Open Database"}, "values": {"band_gap_eV": 6.39, "gap_type": "indirect", "valence_top_at": "zone-boundary point k = (1, 0, 0)", "conduction_bottom_at": "Γ", "least_direct_gap_eV": 6.45, "least_direct_gap_at": "zone-boundary point k = (1, 0, 0)", "band_gap_with_spin_orbit_eV": 6.37}, "ground_state": {"method": "r²SCAN", "program": "dft", "energy_above_hull_meV_per_atom": 0, "band_gap_eV": 4.76, "magnetic_order": "none"}, "notes_on_the_results": {"notes": ["At their nearest, the two edges' k-points lie 0.29 Å⁻¹ apart.", "The gap with spin–orbit coupling is HSE06's, less the 0.02 eV that the coupling takes from the gap in r²SCAN on this structure."], "on_the_method": {"known_error": "In our tests on 19 crystals other than halides to which it gave over 6 eV, HSE06 missed the measured gap, mostly an edge of absorption, by 0.65 eV on average, and was usually too narrow."}}, "run_times": {"this_property": ["HSE06 single point with band energies (54 atoms, 10 k-points, bands at 4 k-points): 41 s on 32 vCPUs (AMD EPYC).", "r²SCAN+SOC single point with band energies (54 atoms, 25 k-points, with a search for the band edges over many further k-points): 73 s on 16 vCPUs (AMD EPYC).", "Together these used 41 vCPU-minutes.", "Of these, the runs added for a study of the band edges with spin–orbit coupling (methods run: r²SCAN+SOC) used 19 vCPU-minutes.", "A calculation may also rest on runs that weren't added for it."]}}